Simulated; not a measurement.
{"formula": "SrIrO3", "space_group": "C2/c", "property": "Mössbauer parameters", "of": {"nucleus": "193Ir"}, "method": {"name": "r²SCAN", "program": "dft", "known_error": "These runs use the DFT code's usual PAW data, as the ground state did."}, "notes": ["The hyperfine field rests on the calculated magnetic order, leaves out its orbital and dipolar parts, which can be as large, and isn't given as a value. It has hardly been tested at this nucleus, and may be several times off.", "Spin–orbit coupling is left out, which can move the gradients at and beside Ir. In our tests it moved some heavy elements' by next to nothing, and Bi's in Bi₂Se₃ by over half.", "The gradients are those of the magnetic state, whose order, uneven filling of the orbitals or slight distortion can give a site a gradient or an asymmetry that the structure's symmetry forbids.", "The gradient at Ir depends on how its open d shell is filled, which spin–orbit coupling, left out here, can change. In our tests on four salts of Fe with nearly degenerate d orbitals, the splittings were mostly 1.6 to 3 times too large.", "The remaining notes are on the crystal's structure and ground state.", "The crystal's structure is within 0.1 Å of space group R-3c.", "Without a U, r²SCAN can turn an insulating oxide or halide with moments into a metal.", "The magnetic orders were compared without spin–orbit coupling, which is strong on Ir, and can change which is lowest.", "r²SCAN can give a metal moments that are too large, or that the real one lacks, and can choose the wrong order."], "values": {"sites": {"Ir": {"isomer_shift_mm_per_s": -1.39, "quadrupole_splitting_mm_per_s": 1.12, "Vzz_1e21_V_per_m2": 7.19, "asymmetry": 0.19, "Vzz_axis": "at 52° to its shortest bond (to O)", "contact_hyperfine_field_T": null}}}, "structure": {"cell": {"a": 9.409, "b": 5.671, "c": 5.496, "beta": 123.1}, "sites": [["Sr", "4e", 0, 0.2486, 0.25], ["Ir", "4c", 0.25, 0.25, 0], ["O", "4e", 0, 0.6749, 0.25], ["O", "8f", 0.2112, 0.0327, 0.679]], "relaxed_in": "r²SCAN", "starting_structure": "a calculated one from the Open Quantum Materials Database"}, "ground_state": {"method": "r²SCAN", "program": "dft", "energy_above_hull_meV_per_atom": 57, "magnetic_order": "ferromagnetic"}, "notes_on_the_results": {"notes": ["The parameters are for atoms at rest. Velocities are for the γ ray of 73 keV. The splitting has the sign of eQVzz, for the ground level's tabulated quadrupole moment Q of +751 mb (Stone, IAEA, INDC(NDS)-0833, 2021).", "At Ir the calculation gives a contact hyperfine field of −30.1 T, counted as positive along the crystal's net spin moment.", "By Löwdin's projections in the DFT code, Ir's d orbitals hold 7.04 electrons, and dxy + dx²−y² − (dxz + dyz)/2 − dz² is +0.01, with z along the axis of Vzz. These counts move charge from anions to cations, so they compare only between sites with like neighbours, and to about 0.03 electron. A positive imbalance makes Vzz more positive, but uneven p orbitals, which aren't counted, often outweigh it.", "The isomer shift is against Ir metal, from the density at the nucleus by a straight line that is fitted to the measured shifts of 7 sites. So few sites make the known error itself unsure, and five of them are complex ions, which we calculated in salts of our own choice.", "The remaining notes are on the crystal's structure and ground state.", "The crystal lies 57 meV per atom above another structure of this formula, one built by analogy with a form of CaIrO₃, in space group Cmcm.", "Another structure of this formula, one from the Materials Project in space group C2/c, lies 21 meV per atom below the crystal."]}, "run_times": {"this_property": ["r²SCAN single point with electric field gradients (10 atoms, 15×15×15 k-mesh, spin-polarised): 55 s on 16 vCPUs (Intel Xeon).", "r²SCAN single point with electric field gradients on a coarser k-mesh as a check (10 atoms, 1,452 k-points, spin-polarised): 65 s on 16 vCPUs (Intel Xeon).", "r²SCAN single point (10 atoms, 960 k-points, spin-polarised): 46 s on 16 vCPUs (Intel Xeon).", "Together these used 44 vCPU-minutes."]}}